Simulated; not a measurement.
{"formula": "La4ScMg5", "space_group": "P4/mmm", "property": "plasma frequency and Fermi velocity", "method": {"name": "r²SCAN", "program": "The DFT code and BoltzTraP2 26.3.1", "known_error": "In our tests on 28 metals, its plasma frequencies missed the measured ones by 13% in the median and were mostly too high, most of all in the magnets Fe and FeSn, at 1.7 and 2.6 times the measured."}, "notes": ["BoltzTraP2 interpolated the bands from 684 irreducible k-points. The sums over the Fermi surface are at 300 K, without spin–orbit coupling. The plasma frequency is Drude's, unscreened. All electrons are taken to have one mean free path λ, which isn't calculated. Correlations that make electrons heavier are left out.", "These are the figures of the magnetic order that is given, and can change much with that order."], "caution": "The crystal's structure or ground state is in some doubt; see the notes after the results.", "structure": {"cell": {"a": 3.878, "c": 19.805}, "sites": [["La", "2g", 0, 0, 0.1884], ["La", "2g", 0, 0, 0.395], ["Sc", "1a", 0, 0, 0], ["Mg", "1d", 0.5, 0.5, 0.5], ["Mg", "2h", 0.5, 0.5, 0.0817], ["Mg", "2h", 0.5, 0.5, 0.292]], "relaxed_in": "r²SCAN", "starting_structure": "a calculated one from the Alexandria database"}, "values": {"plasma_frequency_eV": 2.43, "rms_fermi_velocity_1e5_m_per_s": 3.0, "resistivity_times_mean_free_path_1e-16_ohm_m2": 28.0, "lowest_plasma_frequency_eV": 1.47, "highest_plasma_frequency_eV": 2.79, "resistivity_times_mean_free_path_along_best_axis_1e-16_ohm_m2": 20.8, "resistivity_times_mean_free_path_along_worst_axis_1e-16_ohm_m2": 89.9}, "ground_state": {"method": "r²SCAN", "program": "dft", "energy_above_hull_meV_per_atom": 28, "magnetic_order": "antiferromagnetic", "kind_of_order_is_decided_in_this_method": false}, "notes_on_the_results": {"notes": ["The plasma frequency is 2.79 eV in the ab plane and 1.47 along c, with a root mean square of 2.43. On their own k-mesh, these sums have 0.75 states per eV and atom at the Fermi level.", "The resistivity times λ is 20.8 × 10⁻¹⁶ Ω m² in the ab plane and 89.9 along c, with a harmonic mean of 28.0.", "The remaining notes are on the crystal's structure and ground state.", "The magnetic order is undecided, since the lowest states are too close to rank with confidence. Only some starts reach its moments, and DFT often gives such a metal moments that the real one lacks, so this one's may not be real."]}, "run_times": {"this_property": ["r²SCAN single point with band energies, 10 runs (20 atoms, 162 k-points, spin-polarised): from 52 s (bands at 28 k-points) to 6.5 min (bands at 320 k-points) on 16 vCPUs, summing to 33 min.", "BoltzTraP2, band interpolation and Boltzmann transport, 5 runs (20 atoms): from 6 s (40 bands, 56 irreducible k-points) to 22 s (40 bands, 684 irreducible k-points) on 4 vCPUs (Intel Xeon), summing to 52 s.", "Together these used 8.8 vCPU-hours."]}}